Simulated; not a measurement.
{"formula": "Ti2O", "space_group": "P-3m1", "property": "core-level binding energy in X-ray photoemission", "of": {"line": "O 1s"}, "method": {"name": "HSE06 without the valence electrons' spin–orbit coupling, with a core electron lifted to the Fermi level on one atom in a supercell of 54 atoms, and the valence electrons relaxed (ΔSCF)", "program": "dft", "known_error": "In our tests without moments, this calculation in HSE06 missed 25 measured lines of B to Ti by 0.45 eV on average, mostly on the low side."}, "notes": ["The energies are the calculation's own, with no measured line to set their scale. In the supercell, the DFT code's search for a lower state of the electrons was off. Satellites, vibrations and surfaces are left out.", "The remaining notes are on the crystal's structure and ground state.", "A real form can lie above another if it is made at high pressure or temperature. DFT can also misrank two forms, as r²SCAN puts rutile above anatase, and hcp Co above bcc."], "caution": "The crystal's structure or ground state is in some doubt; see the notes after the results.", "structure": {"cell": {"a": 2.952, "c": 4.813}, "sites": [["Ti", "2d", "1/3", "2/3", 0.2688], ["O", "1a", 0, 0, 0]], "relaxed_in": "r²SCAN", "starting_structure": "a calculated one from the Materials Project"}, "values": {"binding_energy_from_the_fermi_level_eV": 531.53, "counted_from": "the Fermi level"}, "ground_state": {"method": "r²SCAN", "program": "dft", "energy_above_hull_meV_per_atom": 6, "magnetic_order": "none"}, "notes_on_the_results": {"notes": ["The same calculation in plain r²SCAN gives 531.99 eV. Part of that difference is the core's own, and alike in all of the element's crystals.", "The remaining notes are on the crystal's structure and ground state.", "The crystal lies 6 meV per atom above another structure of this formula, one built by analogy with a form of Ti₆O₂N, in space group Pnnm."]}, "run_times": {"this_property": ["HSE06 single point (3 atoms, 864 k-points): 43 s on 16 vCPUs (Intel Xeon).", "HSE06 ΔSCF core-level binding energy from a ground state and a spin-polarised core-hole run (54 atoms, 48 k-points): 29 min on 32 vCPUs (AMD EPYC).", "r²SCAN single point (3 atoms, 864 k-points): 5 s on 4 vCPUs (AMD EPYC).", "r²SCAN ΔSCF core-level binding energy from a ground state and a spin-polarised core-hole run (54 atoms, 48 k-points): 81 s on 16 vCPUs (Intel Xeon).", "Together these used 16 vCPU-hours."]}}